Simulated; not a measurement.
{"formula": "ThFe2Si2", "space_group": "I4/mmm", "property": "band gap", "method": {"name": "HSE06, without phonons or spin–orbit coupling", "program": "dft", "known_error": "In our tests HSE06 closed several narrow gaps, of up to 0.3 eV, and an optical one of 0.75 eV. A zero can also be false where the real crystal has a lower symmetry."}, "notes": ["The remaining notes are on the crystal's structure and ground state.", "r²SCAN can give a metal moments that are too large, or that the real one lacks, and can choose the wrong order."], "caution": "The crystal's structure or ground state is in some doubt; see the notes after the results.", "values": {"band_gap_eV": 0.0}, "structure": {"cell": {"a": 4.056, "c": 9.99}, "sites": [["Th", "2a", 0, 0, 0], ["Fe", "4d", 0, 0.5, 0.25], ["Si", "4e", 0, 0, 0.3723]], "relaxed_in": "r²SCAN", "starting_structure": "a calculated one from the Materials Project"}, "ground_state": {"method": "r²SCAN", "program": "dft", "energy_above_hull_meV_per_atom": 0, "band_gap_eV": 0.0, "band_gap_with_spin_orbit_eV": 0.0, "magnetic_order": "antiferromagnetic"}, "notes_on_the_results": {"notes": ["The remaining notes are on the crystal's structure and ground state.", "In its magnetic order, a distortion strains the crystal by up to 1.4%, which is averaged out in the structure that is given."]}, "run_times": {"this_property": ["HSE06 single point with band energies (10 atoms, 90 k-points, bands at 12 k-points, spin-polarised): 12 min on 16 vCPUs (AMD EPYC).", "HSE06 single point (10 atoms, 90 k-points, spin-polarised): 2.1 min on 16 vCPUs (AMD EPYC).", "Together these used 3.7 vCPU-hours."]}}